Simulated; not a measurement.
{"formula": "Sr8La3Ru3O21", "space_group": "P1", "property": "magnetic ground state among collinear orders", "method": {"name": "r²SCAN", "program": "dft", "known_error": "On insulators without a U in our tests, it told rightly whether a magnet has a net moment or is an antiferromagnet in 124 of 135, missed measured ordered moments by 0.4 μB on average, and gave an order to 9 of 22 that really have none. Its competing phases and elements may have used any of our builds. Put on one zero, their energies agreed within 0.13 meV per atom in nine of ten, but about one magnetic run in fifty ended in another state."}, "notes": ["The moments are spins alone, and a site's is that within a sphere whose radius is about 0.4 of its atom's shortest bond. That holds only a third to three quarters of a 4d or 5d ion's spin.", "A label such as Ru1 counts that element's sites, in the structure's order."], "caution": "Some of these results are doubtful; see the notes after them.", "values": {"magnetic_order": "antiferromagnetic", "kind_of_order_is_decided_in_this_method": true, "net_moment_μB_per_formula_unit": 0.0, "site_moments_μB": {"Ru1": [1.14, -1.14], "Ru2": [1.53, -1.53], "Ru3": [1.04, -1.04], "O1": [0.07, -0.07], "O2": [0.09, -0.09], "O3": [0.12, -0.12], "O5": [0.12, -0.12], "O6": [0.11, -0.11], "O7": [0.09, -0.09], "O8": [0.09, -0.09], "O9": [0.26, -0.26], "O10": [0.13, -0.13], "O11": [0.12, -0.12], "O12": [0.14, -0.14], "O13": [0.11, -0.11], "O14": [0.1, -0.1], "O16": [0.06, -0.06], "O17": [0.12, -0.12], "O18": [0.04, -0.04], "O19": [0.11, -0.11], "O20": [0.07, -0.07], "O21": [0.08, -0.08]}, "list_of_orders": [{"order": "the ground state's order (spins opposed in none of the Ru1–Ru3 pairs at 5.60 Å, all of the Ru1–Ru1 pairs at 5.74 Å, none of the Ru2–Ru3 pairs at 5.75 Å, none of the Ru1–Ru1 pairs at 6.91 Å, all at 6.95 Å and all of the Ru1–Ru2 pairs at 6.97 Å)", "energy_meV_per_magnetic_atom": -5.6}, {"order": "spins opposed in none of the Ru1–Ru3 pairs at 5.60 Å, all of the Ru1–Ru1 pairs at 5.74 Å, none of the Ru2–Ru3 pairs at 5.75 Å, none of the Ru1–Ru1 pairs at 6.91 Å, all at 6.95 Å and none of the Ru1–Ru2 pairs at 6.97 Å", "energy_meV_per_magnetic_atom": -5.6}, {"order": "spins opposed in none of the Ru1–Ru3 pairs at 5.60 Å, all of the Ru1–Ru1 pairs at 5.74 Å, all of the Ru2–Ru3 pairs at 5.75 Å, none of the Ru1–Ru1 pairs at 6.91 Å, all at 6.95 Å and all of the Ru1–Ru2 pairs at 6.97 Å", "energy_meV_per_magnetic_atom": -5.6}, {"order": "spins opposed in all of the Ru1–Ru3 pairs at 5.60 Å, all of the Ru1–Ru1 pairs at 5.74 Å, all of the Ru2–Ru3 pairs at 5.75 Å, none of the Ru1–Ru1 pairs at 6.91 Å, all at 6.95 Å and none of the Ru1–Ru2 pairs at 6.97 Å", "energy_meV_per_magnetic_atom": -0.4}, {"order": "parallel spins", "energy_meV_per_magnetic_atom": 0}]}, "structure": {"cell": {"a": 5.739, "b": 6.909, "c": 14.63, "alpha": 98.82, "beta": 89.89, "gamma": 114.1}, "sites": [["Sr", "1a", 0, 0, 0], ["Sr", "1a", 0.0322, 0.1119, 0.7248], ["Sr", "1a", 0.0613, 0.148, 0.4852], ["Sr", "1a", 0.3425, 0.6656, 0.6638], ["Sr", "1a", 0.3854, 0.7955, 0.1373], ["Sr", "1a", 0.4681, 0.9284, 0.8782], ["Sr", "1a", 0.6909, 0.4309, 0.0599], ["Sr", "1a", 0.7926, 0.5665, 0.5145], ["La", "1a", 0.1398, 0.2924, 0.2547], ["La", "1a", 0.4106, 0.8265, 0.3926], ["La", "1a", 0.714, 0.4677, 0.805], ["Ru", "1a", 0.2059, 0.459, 0.9367], ["Ru", "1a", 0.5419, 0.1233, 0.6008], ["Ru", "1a", 0.8901, 0.7854, 0.2643], ["O", "1a", 0.0918, 0.6752, 0.9789], ["O", "1a", 0.182, 0.5293, 0.8106], ["O", "1a", 0.1875, 0.905, 0.5832], ["O", "1a", 0.1931, 0.4655, 0.4083], ["O", "1a", 0.2109, 0.3931, 0.0624], ["O", "1a", 0.2517, 0.9888, 0.2748], ["O", "1a", 0.3033, 0.2326, 0.8826], ["O", "1a", 0.4406, 0.3568, 0.6436], ["O", "1a", 0.452, 0.0606, 0.0446], ["O", "1a", 0.5204, 0.1796, 0.476], ["O", "1a", 0.5235, 0.6034, 0.2515], ["O", "1a", 0.5497, 0.0737, 0.7277], ["O", "1a", 0.5615, 0.6516, 0.9576], ["O", "1a", 0.6491, 0.8878, 0.551], ["O", "1a", 0.7753, 0.7876, 0.7803], ["O", "1a", 0.8064, 0.0268, 0.3207], ["O", "1a", 0.8563, 0.2537, 0.915], ["O", "1a", 0.8683, 0.8804, 0.1506], ["O", "1a", 0.9023, 0.3413, 0.6192], ["O", "1a", 0.9336, 0.7617, 0.3877], ["O", "1a", 0.9667, 0.5529, 0.2154]], "relaxed_in": "r²SCAN", "starting_structure": "a calculated one from the Alexandria database"}, "ground_state": {"method": "r²SCAN", "program": "dft", "energy_above_hull_meV_per_atom": 33}, "notes_on_the_results": {"notes": ["By their coarse meshes of k-points, the list's energies can be several meV off.", "Spins are parallel out to 5.60 Å, and opposed in all of the Ru1–Ru1 pairs at 5.74 Å and in all of the Ru2–Ru2 pairs at 5.74 Å. The spins form (1 0 −1) layers 1.6 to 1.8 Å apart, three up and three down.", "This is the lowest state found from 33 collinear starts. The list's distances and energies, per Ru, are from rougher runs with fewer k-points, on the structure relaxed from parallel spins. With the full k-points, and relaxed only where that promised a gain, this state lies 5.6 meV per Ru below parallel spins. Relaxing this order promised next to no gain, so its structure is the one to which the parallel start relaxed. The list leaves out further states, from −5.5 up.", "Without a U, the gap in r²SCAN of a compound with moments on an open d shell can be several times too narrow.", "The ground state leaves out spin–orbit coupling, which is strong on Ru, and can change or remove the moments, and with them the order and any gap."]}}